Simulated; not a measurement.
{"formula": "C6H12CaMnO12", "space_group": "C2/c", "property": "surface energy and band edges", "of": {"face": "(1 0 -1)", "termination": "H (out of 3 H), with 2 H (out of 3 H) at 0.17 Å and C at 0.72 Å beneath it as cut"}, "method": {"name": "r²SCAN+U+rVV10 (U = 1.7 eV on Mn) on a slab, with HSE06 for the band edges that are marked so", "program": "dft", "known_error": "Magnets with a gap are untested, and on ten faces of other crystals ionisation energies were on average 0.8 eV too low in r²SCAN and 0.4 eV off in HSE06, and up to 1.7 and 1.1 too low. No slab in those tests had a U."}, "notes": ["The slab was started in the crystal's magnetic order, and no other was tried at the face.", "Layers, chains or molecules can stay where the learned potential left them, with forces under the limit, so the outer atoms' moves are unsure.", "The moments are sizes, for each element's outermost atoms, however deep those lie. Each is within a sphere whose radius is about 0.4 of its atom's shortest bond, so a change in that bond at the face changes the value by that alone.", "The cut isn't flat, but goes round some atoms.", "The cut breaks only hydrogen bonds, 3.9 H···O (1.82 Å) per nm², for the two new faces together.", "With a U, the d or f electrons at a face may have several states, and no other was sought.", "The slab is bare and stoichiometric. A learned potential (PET-OMat) chose its cut and starting positions, from which r²SCAN+U+rVV10 relaxed it, with its middle held. A reconstruction may have been missed.", "The remaining notes are on the crystal's structure and ground state.", "In our tests on oxides of divalent Mn or Ni, the gap in r²SCAN with a U was mostly too narrow, by up to 1.8 eV.", "r²SCAN+U+rVV10 can choose the wrong magnetic order, or give one to a crystal that really has none."], "caution": "Some of these results are doubtful; see the notes after them.", "structure": {"cell": {"a": 13.504, "b": 7.529, "c": 13.165, "beta": 119.27}, "sites": [["Ca", "4e", 0, 0.117, 0.25], ["Mn", "4c", 0.25, 0.25, 0], ["H", "8f", 0.0344, 0.1983, 0.9738], ["H", "8f", 0.0952, 0.3055, 0.0904], ["H", "8f", 0.119, 0.3872, 0.6246], ["H", "8f", 0.1482, 0.3231, 0.445], ["H", "8f", 0.1647, 0.1406, 0.5087], ["H", "8f", 0.2542, 0.3399, 0.7442], ["C", "8f", 0.1248, 0.175, 0.7348], ["C", "8f", 0.1559, 0.4912, 0.2869], ["C", "8f", 0.1639, 0.3553, 0.717], ["O", "8f", 0.0702, 0.0771, 0.6478], ["O", "8f", 0.1088, 0.2155, 0.4478], ["O", "8f", 0.0992, 0.2763, 0.0201], ["O", "8f", 0.1089, 0.3516, 0.2323], ["O", "8f", 0.1484, 0.1224, 0.8361], ["O", "8f", 0.1993, 0.4943, 0.8965]], "relaxed_in": "r²SCAN+U+rVV10 (U = 1.7 eV on Mn)", "starting_structure": "a measured one from the Crystallography Open Database", "slab": {"atoms": 192, "thickness_A": 17.3, "surface_cell": {"a": 7.53, "b": 13.49, "gamma": 90.0}}}, "values": {"surface_energy_J_per_m2": 0.21, "cleavage_energy_meV_per_A2": 25.9, "ionisation_energy_eV": 5.32, "electron_affinity_eV": 2.07, "ionisation_energy_hse06_eV": 6.06, "electron_affinity_hse06_eV": 1.57, "gap_at_face_eV": 3.25, "tensile_surface_stress_averaged_over_directions_N_per_m": 0.2, "outer_atoms_move_out_from_slab_middle_A": {"H": -0.11}, "moment_within_spheres_of_topmost_atoms_μB": {"Mn": 4.25}, "their_moment_within_spheres_in_the_crystal_μB": {"Mn": 4.26}}, "ground_state": {"method": "r²SCAN+U+rVV10", "program": "dft", "energy_above_hull_meV_per_atom": 71, "magnetic_order": "ferromagnetic", "kind_of_order_is_decided_in_this_method": false}, "notes_on_the_results": {"notes": ["Relaxing moves H atoms by up to 1.4 Å, so the values are of a face that has rearranged, and may no longer end as it was cut.", "The remaining notes are on the crystal's structure and ground state.", "The magnetic order is undecided, since the lowest states are too close to rank with confidence.", "The gap depends on the order: in r²SCAN+U+rVV10 and on the same k-points, another state, with opposed spins and no net moment, has a gap that is 0.05 eV wider."]}, "run_times": {"this_property": ["The learned potential PET-OMat, first guess at the structure, which DFT may not use (64 atoms): 23 s on 4 vCPUs (AMD EPYC).", "The learned potential PET-OMat, screening and relaxations of candidate slabs, 6 runs: from 9 s (at most 96 atoms) to 28 min (at most 200 atoms, 12 faces) on 16 vCPUs (AMD EPYC), summing to 55 min.", "r²SCAN+U+rVV10 relaxation in a fixed cell, 6 runs (spin-polarised, cell with vacuum): from 2.3 min (128 atoms, 6 k-points, 9 steps) to 7.4 min (320 atoms, 4 k-points, 9 steps) on 16 vCPUs (AMD EPYC), summing to 28 min.", "r²SCAN+U+rVV10 single point, 12 runs (spin-polarised): from 22 s (64 atoms, 24 k-points) to 3.5 min (320 atoms, 4 k-points, cell with vacuum) on 16 vCPUs (AMD EPYC), summing to 14 min.", "r²SCAN+U+rVV10 single point with band energies, 4 runs (spin-polarised): from 13 s (64 atoms, 12 k-points, bands at 1 k-point) to 11 min (320 atoms, 4 k-points, bands at 14 k-points, cell with vacuum) on 16 vCPUs (AMD EPYC), summing to 20 min.", "HSE06 single point with band energies (64 atoms, 12 k-points, bands at 2 k-points, spin-polarised): 65 s on 16 vCPUs (AMD EPYC).", "HSE06 single point, 3 runs (spin-polarised, cell with vacuum): from 2.3 min (128 atoms, 2 k-points) to 3.6 min (192 atoms, 1 k-point) on 16 vCPUs (AMD EPYC), summing to 8.6 min.", "Together these used 34 vCPU-hours.", "These runs were for 3 cuts of its faces together."]}}